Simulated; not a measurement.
{"formula": "NaPaAs2", "space_group": "R-3m", "property": "spin–orbit splittings at the band edges", "method": {"name": "r²SCAN with spin–orbit coupling", "program": "dft", "known_error": "In our tests on 11 semiconductors with no atom heavier than tellurium, r²SCAN's split-off energies were typically 5% under the measured ones (in Carrier and Wei, arXiv:cond-mat/0403409), while its gaps are usually too narrow, and its spin splittings have had only one test against measurement (Sakano et al., arXiv:1205.3005)."}, "notes": ["The bands, and so the gap, were made self-consistent with spin–orbit coupling, with no atom moved.", "The crystal has an inversion, which with time reversal keeps every level twofold, so no band's spins are split.", "Coordinates of k are in the reciprocal axes of the conventional cell.", "The remaining notes are on the crystal's structure and ground state.", "Few compounds of Pa have been made, so a missing competing phase is likelier than usual.", "The gap in r²SCAN+rVV10 is typically 20 to 30% too narrow, by our tests."], "values": {"r²SCAN_gap_without_the_coupling_eV": 1.22, "r²SCAN_gap_with_the_coupling_eV": 1.12, "valence_top_at": "near k = (0.24, 0.24, 1.5)", "conduction_bottom_at": "near k = (0, 0.22, 1.36)", "valence_spin_splitting_meV": 0, "valence_spin_splitting_coefficient_α_eV_Å": 0, "conduction_spin_splitting_meV": 0, "conduction_spin_splitting_coefficient_α_eV_Å": 0}, "structure": {"cell": {"a": 4.218, "c": 20.067}, "sites": [["Na", "3a", 0, 0, 0], ["Pa", "3b", 0, 0, 0.5], ["As", "6c", 0, 0, 0.2391]], "relaxed_in": "r²SCAN+rVV10", "starting_structure": "a calculated one from the Alexandria database"}, "ground_state": {"method": "r²SCAN+rVV10", "program": "dft", "energy_above_hull_meV_per_atom": 0, "magnetic_order": "none"}, "notes_on_the_results": {"notes": ["Without the coupling, neither edge is a threefold level that lies clear of the other bands, so no split-off energy is given."]}, "run_times": {"this_property": ["r²SCAN single point, 2 runs (4 atoms): 3 s (108 k-points) and 5 s (392 k-points) on 4 vCPUs (AMD EPYC).", "r²SCAN single point with band energies, 3 runs (4 atoms, 108 k-points): from 6 s (bands at 51 k-points) to 7 s (bands at 70 k-points) on 4 vCPUs (AMD EPYC), summing to 19 s.", "r²SCAN+SOC single point with band energies (4 atoms, 108 k-points, with a search for the band edges over many further k-points): 4 s on 16 vCPUs (AMD EPYC).", "Together these used 2.9 vCPU-minutes."]}}